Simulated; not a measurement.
{"reaction": "RuF5 + SiH4 → RuHF4 + SiH3F", "what": "Exchange of F in ruthenium pentafluoride with SiH4, giving the hydride and SiH3–F, in the gas", "about": "Each species is calculated as one uncharged molecule in vacuum, in its lowest form found, whatever its form in a real solid, liquid or vapour. Molecules are chosen to fill series, and some have never been made.", "series": ["Exchange of F in MF5 with SiH4, giving the hydride and SiH3–F, in the gas", "Exchange of F in RuF5 with a co-reactant, in the gas"], "method": {"program": "The DFT code, in Gaussian basis sets, with all electrons and scalar relativity (X2C).", "structures": "Shapes, conformers and spins were searched with the learned potential OrbMol-v2. The lowest few of each spin were then relaxed in PBE0-D3(BJ), which also gave the harmonic vibrations. That used x2c-TZVPPall on C and H, and the energies' basis on other atoms.", "energies": "Single points on those structures, each with a search for lower electronic states, in x2c-TZVPPall (quadruple zeta from K on) with added diffuse functions, and with no counterpoise correction. Open shells are unrestricted, and so is a singlet where that lowers it. Each species has the spin that is lowest in ωB97M-V, which is the main method. ωB97M(2) is a double hybrid. Its second-order term can fail badly for a partly filled d shell, above all in the first row.", "CCSD(T)": "On restricted Hartree–Fock orbitals, in x2c-TZVPPall, plus MP2's change on going to x2c-QZVPPall with added diffuse functions. Hf to Hg instead have cc-pwCVTZ-PP and cc-pwCVQZ-PP, with core potentials. The valence is correlated, with any shells just under it, and the rest is frozen. It isn't extrapolated to a complete basis.", "thermal_terms": "An ideal gas at 1 bar, of rigid rotors with PBE0-D3(BJ)'s unscaled harmonic vibrations. The entropy of modes under about 100 cm⁻¹ is damped by Grimme's formula. Only one conformer counts, so entropies and free energies of floppy molecules are rough. All the methods share these terms, and the spin–orbit shift.", "charges_and_bond_orders": "Intrinsic charges and spin populations come from the DFT code's own form of intrinsic atomic orbitals, and bond orders are Wiberg–Mayer indices in similar orbitals.", "spin_orbit_coupling": "Its shift is that of self-consistent two-component PBE0, in a triple-zeta basis with spin–orbit core potentials on heavy atoms. A light degenerate radical has its first-order lowering instead, and a free F, Cl or Br atom has its hydride's shift plus that lowering (an atom's from the DFT code's built-in PBE atom)."}, "check_against_measurements": "This reaction counts as unchecked, as the check had too few cases like it. On 30 measured exchange enthalpies (nearly all the mean, per ligand, of replacing all of a centre's halides, methyls or hydrides with HF or water), ωB97M-V is off by a mean of 5 kJ/mol (11%), and passes the marks that were set beforehand.", "check_of_the_search": "Of 139 random reactions that were searched again, with 2.5 times the effort and other random starts, 0 of 263 species and 2 of 32 saddles came out over 4 kJ/mol lower. The largest fall in a barrier was 41 kJ/mol (13%). The reaction enthalpies moved by a mean of 0.1 kJ/mol (0.04%). That leaves out 1 whose repeat hadn't ended.", "products_less_reactants": {"enthalpy_at_298_K_kJ_per_mol": {"ωB97M-V": -205.8, "PBE0-D3(BJ)": -190.9, "r²SCAN-D4": -172.3, "ωB97M(2)": -194.4, "CCSD(T)": -223.0}, "agreement": "The 5 values agree on its sign. They span 51 kJ/mol, or 25% of ωB97M-V's.", "its_parts_kJ_per_mol": {"ωB97M-V electronic energy": -207.2, "spin–orbit shift": 0.0, "PBE0-D3(BJ) zero-point energy": 3.1, "heating to 298 K": -1.8}, "PBE0-D3(BJ)_entropy_at_298_K_J_per_mol_K": 15, "ωB97M-V_Gibbs_energy_at_1_bar_kJ_per_mol": {"298 K": -210, "500 K": -213, "700 K": -216}, "D3(BJ)_dispersion's_part_of_PBE0's_value_kJ_per_mol": 0.3}, "barrier": {"path": "One step, in the reactant's spin, in which one molecule of silane passes a hydrogen to the centre and takes the ligand, through a four-membered ring. No other mechanism was searched, and one may be faster. Oxidative addition followed by reductive elimination, a common path on a centre with d electrons to spare, wasn't searched.", "search": "It's the lowest found in 24 tries with the learned potential OrbMol-v2, refined in PBE0-D3(BJ). It was followed downhill to both sides in PBE0-D3(BJ) too.", "check_against_measurements": "This kind of step is unchecked, as the check had no such case. A check on 9 measured activation energies (of β-hydride elimination from alkyls of B, Al and Ga, and of the decay of SiH4, Si2H6 and GeH4) missed its marks, as only 5 gave a saddle in PBE0. With ωB97M-V added for such saddles, 9 of the same cases give one, and ωB97M-V is off by a mean of 10 kJ/mol (6.3%), and most on Si2H6, whose saddle lies under its products. Its changes between like molecules are 83% off, and too few are clear for a verdict.", "notes": ["The saddle lies below the separate reactants, which first bind to each other."], "from_the_separate_reactants_to_the_saddle_without_tunnelling": {"enthalpy_at_298_K_kJ_per_mol": {"ωB97M-V": -49.9, "PBE0-D3(BJ)": -49.2, "r²SCAN-D4": -51.2, "ωB97M(2)": -47.6, "CCSD(T)": -55.8}, "agreement": "The 5 values agree on its sign. They span 8 kJ/mol, or 16% of ωB97M-V's.", "its_parts_kJ_per_mol": {"ωB97M-V electronic energy": -54.3, "spin–orbit shift": 0.2, "PBE0-D3(BJ) zero-point energy": 8.1, "heating to 298 K": -3.9}, "PBE0-D3(BJ)_entropy_at_298_K_J_per_mol_K": -145, "ωB97M-V_Gibbs_energy_at_1_bar_kJ_per_mol": {"298 K": -7, "500 K": 24, "700 K": 54}, "D3(BJ)_dispersion's_part_of_PBE0's_value_kJ_per_mol": -8.7}, "saddle_in_PBE0-D3(BJ)": {"imaginary_wavenumber_cm⁻¹": 219, "breaking": [{"bond": "Si–H", "length_Å": 1.707, "order": 0.44}, {"bond": "Ru–F", "length_Å": 1.954, "order": 0.41}], "forming": [{"bond": "Ru–H", "length_Å": 1.73, "order": 0.37}, {"bond": "F–Si", "length_Å": 1.993, "order": 0.25}], "moving_hydrogen's_intrinsic_charge_e": -0.17, "centre's_intrinsic_charge_e": 2.01, "atoms_Å": "Ru 0.000 0.000 0.000; F -0.478 0.020 1.772; F -1.718 0.260 -0.510; F 0.522 -0.263 -1.740; F 1.749 -0.674 0.552; F 0.510 1.767 0.003; Si 1.167 -2.580 0.541; H -0.227 -1.714 0.073; H 1.499 -2.569 1.973; H 2.199 -2.769 -0.489; H 0.170 -3.679 0.347"}}, "rates": {"method": "Transition-state theory for this one path, with no tunnelling or recrossing, for a free precursor molecule in 100 Pa of the co-reactant. It's capped where the step or its reverse would outrun the collisions of hard spheres 5 Å across. Oxidative addition followed by reductive elimination, a common path on a centre with d electrons to spare, wasn't searched. It's the forward rate alone, in the high-pressure limit, so a small molecule at a reactor's pressure can be far slower, and a surface far faster. The rates aren't checked against measurements, and an error of 10 kJ/mol changes one 8-fold at 300 °C. The methods share their entropies, whose error can be tenfold too, and isn't in the spread.", "200 °C": "In every method it's at the cap that the reactants' meeting sets, 10^6.9 per s, so the energies don't limit it.", "300 °C": {"log10_of_the_rate_per_s": {"ωB97M-V": 6.8, "PBE0-D3(BJ)": 6.8, "r²SCAN-D4": 6.8, "ωB97M(2)": 6.7, "CCSD(T)": 6.8}, "spread_across_methods_in_powers_of_ten": 0.1, "at the cap that the reactants' meeting sets": ["ωB97M-V", "PBE0-D3(BJ)", "r²SCAN-D4", "CCSD(T)"]}, "400 °C": {"log10_of_the_rate_per_s": {"ωB97M-V": 6.3, "PBE0-D3(BJ)": 6.2, "r²SCAN-D4": 6.4, "ωB97M(2)": 6.1, "CCSD(T)": 6.8}, "spread_across_methods_in_powers_of_ten": 0.6, "in_ωB97M-V": {"set_by": "the saddle", "ΔH_kJ_per_mol": -48, "log10_of_the_prefactor_of_exp(−ΔH/RT)_per_s": 2.5}}}, "species": [{"species": "RuF5", "name": "ruthenium pentafluoride", "formula": "F5Ru", "spin": "quartet", "⟨S²⟩_in_ωB97M-V": 3.762, "spins_tried": ["doublet", "quartet"], "electronic_energies_of_other_low_spins_over_this_one_kJ_per_mol": {"broken-symmetry doublet (a mixture of spins, with ⟨S²⟩ = 1.76 in ωB97M-V)": {"ωB97M-V": 58.3, "PBE0-D3(BJ)": 58.3, "r²SCAN-D4": 60.0, "ωB97M(2)": 58.5}}, "starts_relaxed": {"by the learned potential": 34, "by DFT, until clearly higher": 11}, "in_PBE0-D3(BJ)": {"bonds_to_the_centre": [{"ligand": "F", "count": 4, "distances_Å": {"Ru–F": 1.827}, "bond_order": 0.72, "relaxed_force_constant_N_per_m": 465, "ligand's_intrinsic_charge_e": -0.45}, {"ligand": "F", "count": 1, "distances_Å": {"Ru–F": 1.783}, "bond_order": 0.88, "relaxed_force_constant_N_per_m": 526, "ligand's_intrinsic_charge_e": -0.34}], "angles_degrees": {"F–Ru–F": [89, 98, 164]}, "centre's_charge_e": {"intrinsic": 2.14, "Bader": 2.51}, "centre's_intrinsic_spin_population": 2.15, "dipole_moment_D": 0.65, "highest_filled_level_eV": -10.56, "orbital_gap_eV": 4.54, "zero_point_energy_kJ_per_mol": 30.4, "entropy_at_298_K_J_per_mol_K": 356, "strongest_harmonic_infrared_bands_[cm⁻¹,km/mol]": [[239, 20], [268, 19], [701, 17], [731, 507], [754, 61]], "atoms_Å": "Ru 0.000 0.000 0.000; F 1.701 0.484 -0.459; F -0.789 0.397 -1.549; F -1.483 -0.595 0.887; F -0.210 1.625 0.808; F 0.428 -1.735 -0.378"}}, {"species": "SiH4", "name": "silane", "formula": "H4Si", "smiles": "[SiH4]", "spin": "singlet"}, {"species": "RuHF4", "name": "tetrafluorohydridoruthenium", "formula": "HF4Ru", "spin": "quartet", "⟨S²⟩_in_ωB97M-V": 3.768, "spins_tried": ["doublet", "quartet"], "electronic_energies_of_other_low_spins_over_this_one_kJ_per_mol": {"broken-symmetry doublet (a mixture of spins, with ⟨S²⟩ = 1.49 in ωB97M-V)": {"ωB97M-V": 50.2, "PBE0-D3(BJ)": 51.8, "r²SCAN-D4": 52.8, "ωB97M(2)": 47.9}}, "starts_relaxed": {"by the learned potential": 34, "by DFT, until clearly higher": 10}, "in_PBE0-D3(BJ)": {"bonds_to_the_centre": [{"ligand": "H", "count": 1, "distances_Å": {"Ru–H": 1.555}, "bond_order": 0.82, "relaxed_force_constant_N_per_m": 288, "ligand's_intrinsic_charge_e": 0.09}, {"ligand": "F", "count": 4, "distances_Å": {"Ru–F": 1.831}, "bond_order": 0.71, "relaxed_force_constant_N_per_m": 463, "ligand's_intrinsic_charge_e": -0.47}], "angles_degrees": {"F–Ru–F": [90, 174], "F–Ru–H": [93]}, "centre's_charge_e": {"intrinsic": 1.78, "Bader": 2.09}, "centre's_intrinsic_spin_population": 2.31, "dipole_moment_D": 0.52, "highest_filled_level_eV": -9.84, "orbital_gap_eV": 4.15, "zero_point_energy_kJ_per_mol": 43.4, "entropy_at_298_K_J_per_mol_K": 338, "strongest_harmonic_infrared_bands_[cm⁻¹,km/mol]": [[209, 22], [254, 15], [569, 15], [730, 497], [2215, 23]], "atoms_Å": "Ru 0.000 0.000 0.000; H -0.201 -0.773 -1.334; F -1.775 0.426 0.139; F 1.801 -0.326 0.033; F -0.283 -1.490 1.026; F 0.309 1.591 -0.853"}}, {"species": "SiH3F", "name": "fluorosilane", "formula": "H3FSi", "spin": "singlet", "starts_relaxed": {"by the learned potential": 16, "by DFT, until clearly higher": 3}, "in_PBE0-D3(BJ)": {"bonds_to_the_centre": [{"ligand": "H", "count": 3, "distances_Å": {"Si–H": 1.481}, "bond_order": 0.93, "relaxed_force_constant_N_per_m": 290, "ligand's_intrinsic_charge_e": -0.15}, {"ligand": "F", "count": 1, "distances_Å": {"Si–F": 1.601}, "bond_order": 0.66, "relaxed_force_constant_N_per_m": 518, "ligand's_intrinsic_charge_e": -0.57}], "angles_degrees": {"F–Si–H": [108], "H–Si–H": [111]}, "centre's_charge_e": {"intrinsic": 1.01, "Bader": 2.88}, "dipole_moment_D": 1.3, "highest_filled_level_eV": -9.79, "orbital_gap_eV": 9.32, "zero_point_energy_kJ_per_mol": 71.4, "entropy_at_298_K_J_per_mol_K": 239, "strongest_harmonic_infrared_bands_[cm⁻¹,km/mol]": [[717, 103], [871, 65], [954, 155], [979, 183], [2250, 287]], "atoms_Å": "Si 0.000 0.000 0.000; H 0.004 1.118 -0.970; H -0.949 0.270 1.104; H 1.362 -0.237 0.529; F -0.480 -1.324 -0.762"}}], "run_times": ["search over shapes, conformers and spins, with the learned potential OrbMol-v2, 4 runs (5 to 6 atoms): 10 to 36 s each on 4 vCPUs (AMD EPYC, Intel Xeon).", "PBE0-D3(BJ) relaxations and vibrations, in the DFT code, 4 runs (5 to 6 atoms): 10 to 2,417 s each on 4 vCPUs (AMD EPYC).", "single points in four functionals, with PBE0's charges and bond orders, in the DFT code, 6 runs (5 to 6 atoms): 12 to 186 s each on 4 vCPUs (AMD EPYC).", "PBE0 single points without and with spin–orbit coupling, in the DFT code, 5 runs (5 to 11 atoms): 2 to 63 s each on 4 vCPUs (AMD EPYC).", "CCSD(T) in a triple-zeta basis, and MP2 in a quadruple-zeta one, in the DFT code, 2 runs (6 atoms): 194 to 399 s each on 8 vCPUs (AMD EPYC).", "CCSD(T) in a triple-zeta basis, and MP2 in a quadruple-zeta one, in the DFT code, 2 runs (5 atoms): 4 to 5 s each on 4 vCPUs (AMD EPYC).", "search for the saddle point, with the learned potential OrbMol-v2 (11 atoms): 160 s on 4 vCPUs (AMD EPYC).", "PBE0-D3(BJ) saddle search and vibrations, in the DFT code (11 atoms): 382 s on 8 vCPUs (AMD EPYC).", "single points in four functionals, with PBE0's charges and bond orders, in the DFT code (11 atoms): 50 s on 8 vCPUs (AMD EPYC).", "CCSD(T) in a triple-zeta basis, and MP2 in a quadruple-zeta one, in the DFT code, in which at least one calculation stopped for want of memory (11 atoms): 221 s on 16 vCPUs (AMD EPYC).", "CCSD(T) in a triple-zeta basis, and MP2 in a quadruple-zeta one, in the DFT code (11 atoms): 587 s on 32 vCPUs (AMD EPYC)."]}